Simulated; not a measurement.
{"formula": "CsPbI2Br", "space_group": "Pnma", "property": "an insulator's optical gap, which is its quasiparticle gap less the exciton's binding", "method": {"name": "G₀W₀ with the Wannier–Mott model, starting from the crystal as relaxed in r²SCAN+rVV10", "program": "dft", "as_run": ["Optical gap by G₀W₀, with the Wannier–Mott model in place of the Bethe–Salpeter equation, in the DFT code, from r²SCAN's states on its structure from r²SCAN+rVV10. Spin–orbit coupling, phonons and the ions' screening are left out."], "by_quantity": ["optical gap: G₀W₀ and the Wannier–Mott model, for the lowest exciton, which may be dark or indirect; with the binding by the Wannier–Mott model"], "in_general": "The lowest singlet exciton's binding energy is taken off G₀W₀'s gap from r²SCAN, which copper can make 1 eV too low. Spin–orbit coupling, phonons and the ions' screening are left out. The result missed 45 measured optical gaps above 3 eV by 0.4 eV on average, against HSE06's 0.8. It was 0.3 eV too high in d⁰ and f⁰ oxides under 5 eV, probably partly because our basis is incomplete, and averaged 0.3 too low above 5 eV. The DFT code calculates the quasiparticle levels and solves the equation. Our own scripts extrapolate both in k-points and basis, subtract the binding from the gap, and use the Wannier–Mott formula for an exciton that is too wide.", "caveats": ["No parameter was fitted to measurement, but r²SCAN is G₀W₀'s usual start here because it came nearest to measured gaps in tests, which may have included this crystal.", "The real perovskite has I and Br mixed. This is an ordered model of it."]}, "notes": ["Optical gap by G₀W₀, with the Wannier–Mott model in place of the Bethe–Salpeter equation, in the DFT code, from r²SCAN's states on its structure from r²SCAN+rVV10. Spin–orbit coupling, phonons and the ions' screening are left out."], "values": {"optical_gap_by_G₀W₀_and_the_Wannier–Mott_model_in_eV": "3.13 (with the binding by the Wannier–Mott model)", "energy_of_the_lowest_direct_exciton_by_G₀W₀_and_the_Wannier–Mott_model_in_eV": 3.13, "excess_of_the_least_direct_gap_over_the_band_gap_by_G₀W₀_before_the_exciton_in_eV": 0, "binding_energy_of_the_exciton_that_the_optical_gap_counts_in_eV": "0.09 (by the Wannier–Mott model)", "band_gap_by_G₀W₀_before_the_exciton_in_eV": 3.22, "is_found_to_have_a_dark_or_weak_lowest_exciton_with_no_bright_line_within_0.4_eV_(counted_as_no_if_its_brightness_isn't_calculated)": false}, "structure": {"cell": {"a": 8.96, "b": 11.59, "c": 8.555}, "sites": [["Cs", "4c", 0.0803, 0.25, 0.5038], ["Pb", "4a", 0, 0, 0], ["I", "8d", 0.2025, 0.5485, 0.6979], ["Br", "4c", 0.4802, 0.25, 0.5877]], "relaxed_in": "r²SCAN+rVV10", "starting_structure": "a guess, made by putting Br on a third of the I sites of the black orthorhombic CsPbI3 from the Crystallography Open Database"}, "notes_on_the_results": {"notes": ["Band gap by G₀W₀: 3.22 eV, direct, at Γ.", "The bands' curvature at r²SCAN's least direct gap suggests an exciton with a radius of 17 Å, too wide for the equation's k-meshes, so the equation wasn't tried. The Wannier–Mott model stands in, with r²SCAN's masses and an electronic permittivity of 4.65 by perturbation theory. It gives a binding energy of 0.09 eV. The exciton's brightness isn't calculated.", "Optical gap: 3.13 eV, with a numerical error of about 0.08 eV.", "Spin–orbit coupling narrows r²SCAN's gap by 1.06 eV, which isn't included."], "on_the_method": {"caveats": ["The bands' curvature at r²SCAN's least direct gap suggests an exciton with a radius of 17 Å, too wide for the equation's k-meshes, so the equation wasn't tried. The Wannier–Mott model stands in, with r²SCAN's masses and an electronic permittivity of 4.65 by perturbation theory. It gives a binding energy of 0.09 eV."], "uncertainty_of_the_calculation": {"optical gap": "0.08 eV"}}}, "run_times": {"this_calculation": ["G₀W₀@r²SCAN quasiparticle energies with their ground state, 2 runs (20 atoms): 1.7 min (4 k-points, 2,145 bands, 100 eV screening cutoff) and 1.8 min (1 k-point, 2,334 bands, 105 eV screening cutoff) on 16 vCPUs (Intel Xeon).", "G₀W₀@r²SCAN quasiparticle energies with their ground state, 3 runs (20 atoms): from 47 s (8 k-points, 2,145 bands, 100 eV screening cutoff) to 8.7 min (1 k-point, 8,621 bands, 260 eV screening cutoff) on 60 vCPUs (AMD EPYC), summing to 12 min.", "G₀W₀@r²SCAN quasiparticle energies with their ground state (20 atoms, 1 k-point, 2,145 bands, 100 eV screening cutoff): 51 s on 4 vCPUs (AMD EPYC).", "r²SCAN+rVV10 single point with band energies (20 atoms, 18 k-points, bands at 1 k-point): 17 s on 4 vCPUs (AMD EPYC).", "r²SCAN single point (20 atoms, 18 k-points): 21 s on 4 vCPUs (AMD EPYC).", "r²SCAN single point (20 atoms, 54 k-points): 10 s on 16 vCPUs (AMD EPYC).", "r²SCAN single point with band energies, 2 runs (20 atoms): 16 s (18 k-points, bands at 47 k-points) and 33 s (54 k-points, bands at 53 k-points) on 16 vCPUs (AMD EPYC).", "r²SCAN single point with band energies (20 atoms, 18 k-points, bands at 4 k-points): 18 s on 4 vCPUs (AMD EPYC).", "r²SCAN DFPT permittivity and Born charges with their ground state (20 atoms, 36 k-points, 504-point k-mesh for the field's response in a reduced basis): 19 min on 32 vCPUs (AMD EPYC).", "r²SCAN+SOC single point with band energies (20 atoms, 18 k-points, with a search for the band edges over many further k-points): 36 s on 16 vCPUs (AMD EPYC).", "Together these used 23 vCPU-hours."]}}